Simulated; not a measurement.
{"material": "amorphous Al₀.₆Zr₀.₄O₁.₇ on InAlAs₂", "family": "amorphous insulators on silicon, germanium and other cubic channels", "design": {"channel": "InAlAs2", "host": "Al", "guest": "Zr", "share": 0.4, "nitrogen": 0}, "what": "one periodic stack of amorphous Al₀.₆Zr₀.₄O₁.₇ and InAlAs₂(001), with two interfaces", "formula": "Al58In24Zr23As40O109", "method": "A stack is periodic, with two abrupt interfaces on InAlAs₂(001), and has no native oxide, interlayer, hydrogen or fixed charge. Both of the channel's faces end in Al and In. The insulator has just enough extra anions to take the electrons of the faces' cut bonds. The channel is an unstrained, ordered cell of eight atoms, and not a random alloy. The insulator was melted and quenched between the faces by the learned potential PET-MAD, with every mass set to 25 u, under restraints that keep the channel whole, its back bonds free of anions, the anions apart and the film unpolarised. Then r²SCAN relaxed it for up to about eight steps at one k-point, with the channel's inner planes held, and lined up the two sides by the potentials at their atoms. The insulator's edges are medians over 6 cells of the glass alone, which PET-MAD quenched and r²SCAN relaxed. They are from PBE0 with 1/ε∞ of exact exchange, in one snapshot of PET-MAD's zero-point and 300 K vibrations. The channel's edges are HSE06's at r²SCAN's lattice, with the valence edge raised as spin–orbit coupling raises r²SCAN's. The code is our DFT code, but for the channel's lattice and spin–orbit shift and the glass's ε∞, which are VASP's.", "check_against_measurements": {"summary": "This method failed its check, against internal photoemission from one group on 12 channels and photoemission from seven groups on silicon. Between channels, a change in the insulator's conduction edge over the channel's valence edge was 0.68 eV off (root mean square), where 0.5 was allowed and predicting no change gives 0.70. A change of insulator was 0.69 eV off for electrons, against 0.64, and 0.87 for holes, against 0.92. Without silica, both were about twice as far off as predicting no change. Against internal photoemission, the conduction edges of insulators other than silica lay 0.5 eV too low on silicon, on average, and 0.5 eV too high on germanium. Barriers for holes were 0.7 eV too high on average, and Al₂O₃'s and HfO₂'s on silicon 0.9 to 2.3 eV too high. Nine of the alloy channels weren't compared, SiGe among them. The channel's gap, which the barrier for electrons subtracts, is unchecked, as are the density, the permittivity and the bonds.", "properties": {}}, "caveats": ["The potential feels no long-range field, and it sets where the ions near the interface end up, and so the interface's dipole. Melting eight pairs again in r²SCAN moved their mean barriers by up to 0.7 eV, and the standard errors leave that out.", "A stack has a gap if r²SCAN gives it over 0.3 eV at its one k-point. The others are averaged in, and the mean is unsound if they are the majority.", "By our own rule, a cell is partly crystallised if its cations' strongest Bragg peak is over half a perfect crystal's. Glassy ones have 0.15 to 0.4 of it, and some lie between.", "The hybrid's gaps of these glasses can miss those of real films by about 2 eV either way. Silica's is 9.9 eV against a measured 8.9 (Afanas'ev and Stesmans, 2000)."], "against_photoemission": "This very pair wasn't compared. In the check's Al₂O₃ on InAlAs₂, the insulator's conduction edge over the channel's valence edge is 0.50 eV below one group's measured value, and the barrier for holes is 1.56 eV above what follows from that group's gap of the insulator. This design may miss by another amount.", "this_stack": {"electron_barrier_ev": 1.548, "hole_barrier_ev": 3.728, "r2scan_gap_at_one_k_point_ev": 1.848}, "mean_of_all_stacks": {"electron_barrier_ev": 1.869, "hole_barrier_ev": 3.407, "percent_with_a_gap": 100.0}, "partly_crystallised": false, "strongest_bragg_peak_of_the_cations": 0.213, "mean_atom_of_the_channel_faces": {"bonds_to_insulator_anions": 2.125, "bonds_to_insulator_cations": 0.188, "bonds_along_the_face": 0.0, "share_with_under_four_bonds": 0.0}, "largest_force_left_ev_angstrom": 0.123, "quench_ps": 14.1, "structure_from_learned_potential": {"lattice_angstrom": [[11.771, 0.0, 0.0], [0.0, 11.771, 0.0], [0.0, 0.0, 31.251]], "sites_fractional": [["Al", 0.9748, 0.9787, 0.4669], ["In", 0.195, 0.2338, 0.4748], ["Al", 0.9893, 0.515, 0.4697], ["In", 0.2322, 0.736, 0.4639], ["Al", 0.4174, 0.9821, 0.4709], ["In", 0.7836, 0.2929, 0.4713], ["Al", 0.5033, 0.5273, 0.4768], ["In", 0.7421, 0.7755, 0.4672], ["As", 0.1038, 0.3839, 0.423], ["As", 0.3482, 0.1292, 0.4221], ["As", 0.0961, 0.8622, 0.4193], ["As", 0.3844, 0.6234, 0.4221], ["As", 0.6018, 0.3728, 0.4314], ["As", 0.8814, 0.131, 0.4247], ["As", 0.5841, 0.8836, 0.4263], ["As", 0.8667, 0.6306, 0.4227], ["Al", 0.9988, 0.25, 0.3764], ["In", 0.2371, 0.9889, 0.3749], ["Al", 0.9871, 0.739, 0.3741], ["In", 0.2481, 0.4952, 0.3763], ["Al", 0.4913, 0.2447, 0.3798], ["In", 0.7403, 0.9995, 0.3794], ["Al", 0.499, 0.7498, 0.3761], ["In", 0.7381, 0.493, 0.3785], ["As", 0.1142, 0.125, 0.3296], ["As", 0.3858, 0.375, 0.3296], ["As", 0.1142, 0.625, 0.3296], ["As", 0.3858, 0.875, 0.3296], ["As", 0.6142, 0.125, 0.3296], ["As", 0.8858, 0.375, 0.3296], ["As", 0.6142, 0.625, 0.3296], ["As", 0.8858, 0.875, 0.3296], ["Al", 0.0, 0.0, 0.2825], ["In", 0.25, 0.25, 0.2825], ["Al", 0.0, 0.5, 0.2825], ["In", 0.25, 0.75, 0.2825], ["Al", 0.5, 0.0, 0.2825], ["In", 0.75, 0.25, 0.2825], ["Al", 0.5, 0.5, 0.2825], ["In", 0.75, 0.75, 0.2825], ["As", 0.1142, 0.375, 0.2354], ["As", 0.3858, 0.125, 0.2354], ["As", 0.1142, 0.875, 0.2354], ["As", 0.3858, 0.625, 0.2354], ["As", 0.6142, 0.375, 0.2354], ["As", 0.8858, 0.125, 0.2354], ["As", 0.6142, 0.875, 0.2354], ["As", 0.8858, 0.625, 0.2354], ["Al", 0.0, 0.25, 0.1883], ["In", 0.25, 0.0, 0.1883], ["Al", 0.0, 0.75, 0.1883], ["In", 0.25, 0.5, 0.1883], ["Al", 0.5, 0.25, 0.1883], ["In", 0.75, 0.0, 0.1883], ["Al", 0.5, 0.75, 0.1883], ["In", 0.75, 0.5, 0.1883], ["As", 0.1142, 0.125, 0.1412], ["As", 0.3858, 0.375, 0.1412], ["As", 0.1142, 0.625, 0.1412], ["As", 0.3858, 0.875, 0.1412], ["As", 0.6142, 0.125, 0.1412], ["As", 0.8858, 0.375, 0.1412], ["As", 0.6142, 0.625, 0.1412], ["As", 0.8858, 0.875, 0.1412], ["Al", 0.0016, 0.0027, 0.092], ["In", 0.2611, 0.2354, 0.095], ["Al", 0.0063, 0.5008, 0.0969], ["In", 0.2484, 0.7505, 0.0889], ["Al", 0.5067, 0.9918, 0.0958], ["In", 0.7514, 0.2494, 0.0946], ["Al", 0.5054, 0.5022, 0.093], ["In", 0.7474, 0.7561, 0.0924], ["As", 0.1267, 0.3755, 0.0549], ["As", 0.3969, 0.1098, 0.048], ["As", 0.1153, 0.8872, 0.0398], ["As", 0.4011, 0.6267, 0.042], ["As", 0.6184, 0.3742, 0.044], ["As", 0.8927, 0.1356, 0.0458], ["As", 0.6028, 0.8699, 0.0455], ["As", 0.9047, 0.6345, 0.0506], ["Al", 0.0158, 0.2697, 0.0023], ["In", 0.2856, 0.9778, 0.992], ["Al", 0.0041, 0.7543, 0.9925], ["In", 0.3026, 0.4462, 0.0108], ["Al", 0.509, 0.2315, 0.9981], ["In", 0.7144, 0.0343, 0.0113], ["Al", 0.4661, 0.7376, 0.9729], ["In", 0.7998, 0.473, 0.0118], ["O", 0.2092, 0.9226, 0.6649], ["Zr", 0.0361, 0.9694, 0.6783], ["O", 0.9346, 0.68, 0.5709], ["O", 0.323, 0.556, 0.6397], ["Al", 0.3136, 0.253, 0.7088], ["Al", 0.4101, 0.8212, 0.6564], ["O", 0.4079, 0.6273, 0.9367], ["O", 0.407, 0.15, 0.7317], ["Al", 0.6552, 0.8978, 0.7477], ["O", 0.8949, 0.855, 0.699], ["O", 0.7035, 0.5698, 0.5819], ["O", 0.119, 0.6875, 0.9678], ["O", 0.0515, 0.9696, 0.7413], ["O", 0.3866, 0.3016, 0.9784], ["Zr", 0.886, 0.8461, 0.5585], ["O", 0.799, 0.8889, 0.6165], ["O", 0.6593, 0.5749, 0.8151], ["Zr", 0.4154, 0.5806, 0.6976], ["O", 0.7899, 0.0164, 0.9515], ["O", 0.0698, 0.8365, 0.5401], ["O", 0.7952, 0.9746, 0.868], ["O", 0.7323, 0.3456, 0.6144], ["Zr", 0.9568, 0.7627, 0.7471], ["Al", 0.7746, 0.9388, 0.815], ["Al", 0.0903, 0.6886, 0.5448], ["O", 0.9336, 0.3757, 0.9767], ["Zr", 0.3351, 0.6323, 0.5748], ["O", 0.9753, 0.4494, 0.5786], ["Al", 0.3052, 0.4034, 0.6422], ["O", 0.2773, 0.5814, 0.7392], ["O", 0.2679, 0.526, 0.8673], ["Al", 0.043, 0.1146, 0.5552], ["O", 0.1154, 0.3033, 0.8844], ["Zr", 0.2482, 0.2602, 0.936], ["Zr", 0.7593, 0.278, 0.7777], ["O", 0.5698, 0.0441, 0.8955], ["Zr", 0.6725, 0.3513, 0.6714], ["O", 0.9456, 0.6387, 0.8044], ["O", 0.3165, 0.7814, 0.6138], ["O", 0.1034, 0.4756, 0.8171], ["O", 0.1178, 0.7422, 0.7235], ["O", 0.7388, 0.6868, 0.6482], ["O", 0.5158, 0.6666, 0.5772], ["Al", 0.1382, 0.4461, 0.871], ["O", 0.3816, 0.8532, 0.9652], ["Al", 0.0569, 0.2569, 0.64], ["O", 0.911, 0.4108, 0.4962], ["O", 0.1618, 0.3691, 0.6323], ["O", 0.8854, 0.2006, 0.7415], ["O", 0.1143, 0.1196, 0.6525], ["O", 0.8892, 0.8074, 0.9602], ["O", 0.0605, 0.5324, 0.9065], ["O", 0.688, 0.4285, 0.7376], ["Al", 0.4566, 0.2339, 0.6116], ["O", 0.8117, 0.4799, 0.6696], ["O", 0.8512, 0.4015, 0.8088], ["Al", 0.9528, 0.4794, 0.693], ["O", 0.3829, 0.9264, 0.8424], ["O", 0.5454, 0.2329, 0.6561], ["O", 0.7111, 0.1134, 0.6053], ["Zr", 0.8597, 0.5555, 0.6077], ["Al", 0.0165, 0.283, 0.7378], ["O", 0.5852, 0.5078, 0.6617], ["O", 0.7558, 0.0092, 0.7651], ["O", 0.5215, 0.9648, 0.744], ["O", 0.438, 0.4652, 0.7926], ["O", 0.8745, 0.8946, 0.4931], ["O", 0.7318, 0.7732, 0.5357], ["Zr", 0.7119, 0.6034, 0.7084], ["Al", 0.8981, 0.74, 0.8408], ["O", 0.4599, 0.14, 0.8228], ["O", 0.6199, 0.1579, 0.9725], ["Al", 0.798, 0.0879, 0.7158], ["O", 0.7002, 0.7753, 0.7205], ["O", 0.1223, 0.2103, 0.9718], ["O", 0.6139, 0.6164, 0.4911], ["O", 0.5535, 0.2454, 0.5632], ["Al", 0.3552, 0.7761, 0.8486], ["Al", 0.7643, 0.8364, 0.6693], ["O", 0.1759, 0.2541, 0.7343], ["O", 0.4186, 0.502, 0.522], ["O", 0.6872, 0.9747, 0.6899], ["Zr", 0.9438, 0.2575, 0.8581], ["O", 0.3042, 0.7022, 0.8027], ["Zr", 0.412, 0.0648, 0.8848], ["Al", 0.9486, 0.3246, 0.5449], ["Al", 0.1534, 0.9627, 0.7816], ["Zr", 0.3934, 0.0219, 0.782], ["O", 0.2401, 0.7597, 0.8863], ["O", 0.34, 0.2633, 0.5184], ["O", 0.884, 0.6197, 0.7231], ["O", 0.2358, 0.4429, 0.9472], ["O", 0.2281, 0.0894, 0.7963], ["O", 0.6525, 0.5654, 0.9054], ["O", 0.2954, 0.9167, 0.4942], ["Al", 0.3416, 0.3925, 0.5465], ["O", 0.3938, 0.1145, 0.5859], ["O", 0.2832, 0.3311, 0.8086], ["O", 0.2795, 0.8985, 0.76], ["Al", 0.1091, 0.4929, 0.6039], ["Al", 0.4492, 0.1624, 0.5359], ["O", 0.4371, 0.971, 0.6567], ["O", 0.1759, 0.0382, 0.572], ["O", 0.5493, 0.5955, 0.7389], ["Al", 0.8299, 0.0389, 0.6158], ["Zr", 0.697, 0.4272, 0.8675], ["O", 0.7614, 0.7302, 0.8668], ["O", 0.8813, 0.8419, 0.7996], ["O", 0.3086, 0.0847, 0.9367], ["Al", 0.7007, 0.2374, 0.5769], ["O", 0.5001, 0.0592, 0.5042], ["O", 0.6112, 0.7396, 0.9581], ["Zr", 0.2687, 0.0536, 0.6285], ["O", 0.3665, 0.2385, 0.8855], ["Al", 0.5839, 0.4873, 0.7788], ["O", 0.8877, 0.0685, 0.6683], ["Al", 0.634, 0.715, 0.8337], ["Zr", 0.7141, 0.1239, 0.9085], ["Zr", 0.4439, 0.3177, 0.8356], ["O", 0.3234, 0.2061, 0.6542], ["O", 0.8053, 0.2593, 0.537], ["O", 0.504, 0.4416, 0.875], ["O", 0.0382, 0.2468, 0.7991], ["O", 0.1157, 0.8789, 0.8231], ["Zr", 0.2773, 0.5206, 0.7999], ["O", 0.3612, 0.3937, 0.6953], ["Zr", 0.9207, 0.9537, 0.9152], ["Al", 0.5022, 0.5802, 0.8962], ["O", 0.931, 0.0176, 0.5729], ["Al", 0.6019, 0.6293, 0.6245], ["O", 0.514, 0.713, 0.6598], ["O", 0.0777, 0.0369, 0.5013], ["O", 0.3339, 0.7483, 0.6978], ["Al", 0.2606, 0.7469, 0.7487], ["O", 0.6829, 0.1949, 0.7161], ["O", 0.6149, 0.3493, 0.8104], ["O", 0.9968, 0.4361, 0.7447], ["Al", 0.9422, 0.4684, 0.9317], ["O", 0.3939, 0.3648, 0.5993], ["O", 0.6701, 0.2872, 0.8985], ["O", 0.977, 0.7918, 0.8825], ["O", 0.0872, 0.9585, 0.9133], ["O", 0.4937, 0.7036, 0.859], ["Al", 0.9664, 0.4941, 0.795], ["O", 0.2278, 0.4777, 0.5637], ["O", 0.1477, 0.6446, 0.5961], ["O", 0.8419, 0.5666, 0.9518], ["Al", 0.1744, 0.9407, 0.5273], ["Al", 0.6383, 0.6587, 0.543], ["O", 0.0199, 0.554, 0.6502], ["O", 0.9111, 0.1407, 0.9006], ["Zr", 0.7548, 0.7025, 0.933], ["O", 0.9854, 0.3228, 0.6817], ["O", 0.0711, 0.613, 0.4967], ["O", 0.9876, 0.2261, 0.5919], ["O", 0.0653, 0.2424, 0.5217], ["Al", 0.1177, 0.8483, 0.8769], ["O", 0.7928, 0.1947, 0.8308], ["Zr", 0.1659, 0.7453, 0.6522], ["O", 0.8732, 0.3994, 0.8887], ["O", 0.2502, 0.7074, 0.5291], ["Zr", 0.5402, 0.079, 0.6909], ["Al", 0.1842, 0.2305, 0.7919], ["O", 0.0349, 0.8315, 0.6366], ["Zr", 0.2236, 0.614, 0.9284], ["O", 0.6509, 0.8447, 0.8038]]}, "structure_after_r2scan": {"lattice_angstrom": [[11.771, 0.0, 0.0], [0.0, 11.771, 0.0], [0.0, 0.0, 31.251]], "sites_fractional": [["Al", 0.9762, 0.9755, 0.4669], ["In", 0.1993, 0.231, 0.4745], ["Al", 0.9915, 0.5101, 0.4701], ["In", 0.2365, 0.7356, 0.464], ["Al", 0.4224, 0.9772, 0.4712], ["In", 0.7856, 0.2879, 0.4717], ["Al", 0.5057, 0.5241, 0.4764], ["In", 0.7428, 0.7703, 0.4679], ["As", 0.1081, 0.3816, 0.4236], ["As", 0.351, 0.1255, 0.4232], ["As", 0.0979, 0.8591, 0.4198], ["As", 0.3872, 0.6228, 0.4225], ["As", 0.6034, 0.3681, 0.432], ["As", 0.884, 0.1288, 0.4247], ["As", 0.5872, 0.8805, 0.4267], ["As", 0.8686, 0.6279, 0.4237], ["Al", 0.0001, 0.2501, 0.3764], ["In", 0.2371, 0.9888, 0.375], ["Al", 0.9866, 0.7377, 0.3741], ["In", 0.2489, 0.4964, 0.3762], ["Al", 0.4904, 0.2435, 0.3795], ["In", 0.741, 0.999, 0.3793], ["Al", 0.4994, 0.7495, 0.3758], ["In", 0.7382, 0.4922, 0.3787], ["As", 0.1142, 0.125, 0.3296], ["As", 0.3858, 0.375, 0.3296], ["As", 0.1142, 0.625, 0.3296], ["As", 0.3858, 0.875, 0.3296], ["As", 0.6142, 0.125, 0.3296], ["As", 0.8858, 0.375, 0.3296], ["As", 0.6142, 0.625, 0.3296], ["As", 0.8858, 0.875, 0.3296], ["Al", 0.0, 0.0, 0.2825], ["In", 0.25, 0.25, 0.2825], ["Al", 0.0, 0.5, 0.2825], ["In", 0.25, 0.75, 0.2825], ["Al", 0.5, 0.0, 0.2825], ["In", 0.75, 0.25, 0.2825], ["Al", 0.5, 0.5, 0.2825], ["In", 0.75, 0.75, 0.2825], ["As", 0.1142, 0.375, 0.2354], ["As", 0.3858, 0.125, 0.2354], ["As", 0.1142, 0.875, 0.2354], ["As", 0.3858, 0.625, 0.2354], ["As", 0.6142, 0.375, 0.2354], ["As", 0.8858, 0.125, 0.2354], ["As", 0.6142, 0.875, 0.2354], ["As", 0.8858, 0.625, 0.2354], ["Al", 0.0, 0.25, 0.1883], ["In", 0.25, 0.0, 0.1883], ["Al", 0.0, 0.75, 0.1883], ["In", 0.25, 0.5, 0.1883], ["Al", 0.5, 0.25, 0.1883], ["In", 0.75, 0.0, 0.1883], ["Al", 0.5, 0.75, 0.1883], ["In", 0.75, 0.5, 0.1883], ["As", 0.1142, 0.125, 0.1412], ["As", 0.3858, 0.375, 0.1412], ["As", 0.1142, 0.625, 0.1412], ["As", 0.3858, 0.875, 0.1412], ["As", 0.6142, 0.125, 0.1412], ["As", 0.8858, 0.375, 0.1412], ["As", 0.6142, 0.625, 0.1412], ["As", 0.8858, 0.875, 0.1412], ["Al", 0.0034, 0.0008, 0.0919], ["In", 0.2618, 0.2344, 0.0952], ["Al", 0.0078, 0.4996, 0.0965], ["In", 0.2498, 0.749, 0.0893], ["Al", 0.5095, 0.99, 0.0954], ["In", 0.7536, 0.2472, 0.0945], ["Al", 0.5076, 0.5003, 0.0928], ["In", 0.7481, 0.7546, 0.0925], ["As", 0.1277, 0.3735, 0.0544], ["As", 0.3991, 0.1096, 0.0481], ["As", 0.1181, 0.8844, 0.0397], ["As", 0.4023, 0.6257, 0.0425], ["As", 0.6214, 0.3726, 0.0434], ["As", 0.8937, 0.1323, 0.0451], ["As", 0.6035, 0.8655, 0.0446], ["As", 0.9055, 0.6332, 0.05], ["Al", 0.0197, 0.2658, 0.002], ["In", 0.2914, 0.974, 0.993], ["Al", 0.0081, 0.7486, 0.9925], ["In", 0.3041, 0.4443, 0.0113], ["Al", 0.5134, 0.2288, 0.9982], ["In", 0.7173, 0.0286, 0.0101], ["Al", 0.471, 0.7343, 0.9738], ["In", 0.8031, 0.4696, 0.0111], ["O", 0.2148, 0.9176, 0.6643], ["Zr", 0.0419, 0.9623, 0.6778], ["O", 0.9386, 0.6747, 0.5716], ["O", 0.3247, 0.5489, 0.6399], ["Al", 0.3193, 0.2472, 0.7087], ["Al", 0.417, 0.8148, 0.6557], ["O", 0.4139, 0.6239, 0.9372], ["O", 0.4127, 0.1433, 0.731], ["Al", 0.6615, 0.8917, 0.7472], ["O", 0.9011, 0.847, 0.6993], ["O", 0.7084, 0.5629, 0.5824], ["O", 0.1253, 0.6828, 0.9685], ["O", 0.0584, 0.9664, 0.7403], ["O", 0.3901, 0.2999, 0.9793], ["Zr", 0.89, 0.8408, 0.5579], ["O", 0.8045, 0.8823, 0.6171], ["O", 0.664, 0.5688, 0.8152], ["Zr", 0.4209, 0.5744, 0.6968], ["O", 0.7953, 0.0144, 0.9502], ["O", 0.0741, 0.8311, 0.5406], ["O", 0.8042, 0.9705, 0.867], ["O", 0.7364, 0.339, 0.6146], ["Zr", 0.9631, 0.7546, 0.7471], ["Al", 0.7813, 0.9313, 0.8146], ["Al", 0.0948, 0.6833, 0.545], ["O", 0.9381, 0.3723, 0.9763], ["Zr", 0.3397, 0.6246, 0.5741], ["O", 0.9797, 0.4433, 0.5784], ["Al", 0.3087, 0.3951, 0.6423], ["O", 0.2847, 0.5775, 0.7393], ["O", 0.2737, 0.5227, 0.8668], ["Al", 0.0464, 0.1095, 0.555], ["O", 0.12, 0.3007, 0.8854], ["Zr", 0.2542, 0.2564, 0.9369], ["Zr", 0.7629, 0.2723, 0.7785], ["O", 0.5764, 0.0423, 0.8942], ["Zr", 0.6765, 0.3439, 0.6713], ["O", 0.9518, 0.632, 0.8044], ["O", 0.3225, 0.7735, 0.6138], ["O", 0.1087, 0.4699, 0.8173], ["O", 0.1246, 0.737, 0.724], ["O", 0.7443, 0.6791, 0.6488], ["O", 0.5204, 0.6587, 0.5777], ["Al", 0.1444, 0.4426, 0.8712], ["O", 0.3857, 0.849, 0.9652], ["Al", 0.0607, 0.2504, 0.6398], ["O", 0.9133, 0.4047, 0.4964], ["O", 0.1647, 0.3628, 0.6322], ["O", 0.8905, 0.1945, 0.7428], ["O", 0.1193, 0.1141, 0.6525], ["O", 0.8954, 0.8037, 0.9593], ["O", 0.0665, 0.5292, 0.9064], ["O", 0.6911, 0.4205, 0.738], ["Al", 0.4611, 0.229, 0.6115], ["O", 0.8162, 0.4717, 0.6703], ["O", 0.8579, 0.3949, 0.8075], ["Al", 0.958, 0.4704, 0.6928], ["O", 0.3898, 0.9214, 0.8423], ["O", 0.5483, 0.2266, 0.6565], ["O", 0.7154, 0.1074, 0.607], ["Zr", 0.8654, 0.5503, 0.6076], ["Al", 0.0217, 0.2756, 0.7378], ["O", 0.5898, 0.5008, 0.6617], ["O", 0.7625, 0.0029, 0.7651], ["O", 0.5284, 0.9603, 0.7443], ["O", 0.4429, 0.4576, 0.7927], ["O", 0.877, 0.8907, 0.4937], ["O", 0.7357, 0.7666, 0.5368], ["Zr", 0.7177, 0.5953, 0.7087], ["Al", 0.9044, 0.7333, 0.8407], ["O", 0.4633, 0.1358, 0.8226], ["O", 0.6227, 0.153, 0.9726], ["Al", 0.805, 0.0822, 0.7162], ["O", 0.7063, 0.7673, 0.7209], ["O", 0.1286, 0.2057, 0.9728], ["O", 0.6168, 0.6119, 0.4914], ["O", 0.5587, 0.2389, 0.5637], ["Al", 0.3621, 0.7714, 0.8483], ["Al", 0.7705, 0.8284, 0.6696], ["O", 0.1814, 0.2469, 0.7344], ["O", 0.4221, 0.4982, 0.5223], ["O", 0.6928, 0.9658, 0.6904], ["Zr", 0.9512, 0.2535, 0.8585], ["O", 0.3121, 0.6976, 0.8024], ["Zr", 0.4175, 0.0603, 0.885], ["Al", 0.9527, 0.3187, 0.5446], ["Al", 0.1603, 0.9569, 0.7803], ["Zr", 0.3999, 0.0173, 0.7818], ["O", 0.246, 0.7554, 0.8856], ["O", 0.3456, 0.2575, 0.5188], ["O", 0.889, 0.6114, 0.7236], ["O", 0.2419, 0.4406, 0.947], ["O", 0.2337, 0.0831, 0.7963], ["O", 0.6575, 0.5612, 0.9057], ["O", 0.2989, 0.9121, 0.4945], ["Al", 0.3466, 0.3867, 0.5464], ["O", 0.3979, 0.1099, 0.5861], ["O", 0.2879, 0.3252, 0.8088], ["O", 0.287, 0.8936, 0.7592], ["Al", 0.1136, 0.4865, 0.6035], ["Al", 0.4546, 0.1565, 0.5358], ["O", 0.4436, 0.9645, 0.6566], ["O", 0.1797, 0.033, 0.5722], ["O", 0.5542, 0.5883, 0.7388], ["Al", 0.8342, 0.032, 0.6164], ["Zr", 0.701, 0.4225, 0.8685], ["O", 0.7674, 0.7249, 0.8665], ["O", 0.888, 0.8347, 0.7993], ["O", 0.3177, 0.0818, 0.9376], ["Al", 0.7057, 0.2298, 0.5774], ["O", 0.5051, 0.05, 0.5058], ["O", 0.6167, 0.7343, 0.9592], ["Zr", 0.273, 0.0497, 0.6281], ["O", 0.3707, 0.2339, 0.8859], ["Al", 0.5883, 0.481, 0.779], ["O", 0.8926, 0.0617, 0.6688], ["Al", 0.6399, 0.709, 0.8334], ["Zr", 0.7205, 0.1213, 0.9072], ["Zr", 0.4479, 0.313, 0.8362], ["O", 0.3265, 0.2042, 0.6538], ["O", 0.8102, 0.2511, 0.5375], ["O", 0.5084, 0.4373, 0.8755], ["O", 0.0442, 0.2393, 0.7996], ["O", 0.1222, 0.8715, 0.8213], ["Zr", 0.2826, 0.5153, 0.7995], ["O", 0.3659, 0.3883, 0.6955], ["Zr", 0.928, 0.9495, 0.9143], ["Al", 0.5072, 0.5759, 0.8967], ["O", 0.9354, 0.0116, 0.5739], ["Al", 0.6073, 0.6214, 0.6245], ["O", 0.5194, 0.7052, 0.6598], ["O", 0.0782, 0.0316, 0.5021], ["O", 0.3403, 0.7428, 0.6974], ["Al", 0.2681, 0.7414, 0.7485], ["O", 0.6885, 0.1876, 0.7161], ["O", 0.6201, 0.3442, 0.8114], ["O", 0.0055, 0.4295, 0.7442], ["Al", 0.9478, 0.465, 0.9313], ["O", 0.3991, 0.3603, 0.5994], ["O", 0.6751, 0.2857, 0.9008], ["O", 0.9843, 0.7865, 0.8818], ["O", 0.0944, 0.9548, 0.911], ["O", 0.5, 0.699, 0.8593], ["Al", 0.9727, 0.4878, 0.7942], ["O", 0.2324, 0.4707, 0.5638], ["O", 0.1519, 0.6382, 0.5961], ["O", 0.8483, 0.5638, 0.9514], ["Al", 0.1769, 0.9365, 0.527], ["Al", 0.6425, 0.6514, 0.5433], ["O", 0.0238, 0.5458, 0.6501], ["O", 0.9203, 0.1364, 0.9004], ["Zr", 0.7593, 0.6987, 0.933], ["O", 0.9888, 0.3143, 0.6819], ["O", 0.0728, 0.6066, 0.4979], ["O", 0.9907, 0.2199, 0.592], ["O", 0.0712, 0.2378, 0.5223], ["Al", 0.1241, 0.8431, 0.8751], ["O", 0.7942, 0.193, 0.8333], ["Zr", 0.174, 0.7384, 0.6522], ["O", 0.8791, 0.3963, 0.8881], ["O", 0.2545, 0.7016, 0.5293], ["Zr", 0.5468, 0.0719, 0.6905], ["Al", 0.1899, 0.2242, 0.7919], ["O", 0.0411, 0.8222, 0.6376], ["Zr", 0.2294, 0.6113, 0.9284], ["O", 0.6576, 0.8383, 0.8034]]}, "definitions": "The barrier for holes is the channel's valence edge less the insulator's, and that for electrons is the insulator's conduction edge less the channel's. By our own rule, the glass's valence edge passes over one filled level for every 20 anions, which in oxides usually puts it 0.2 to 0.7 eV under the highest, and with nitrogen can put it further. Its conduction edge passes over up to as many empty levels that are spread over fewer than ten atoms.", "run_times": ["r²SCAN and HSE06 on the channel's crystal in our DFT code (8 atoms): 322 s on 16 vCPUs (Intel Xeon).", "melt, quench and vibrations of the glass with PET-MAD, 6 runs (108 atoms): 985 to 3,198 s each on 4 vCPUs (AMD EPYC, Intel Xeon).", "r²SCAN relaxation of the glass in our DFT code, 6 runs (108 atoms): 69 to 282 s each on 16 vCPUs (AMD EPYC, Intel Xeon).", "levels of the glass in our DFT code, once with HSE06 and twice with dielectric-dependent PBE0, 6 runs (108 atoms): 236 to 320 s each on 16 vCPUs (AMD EPYC).", "melt and quench of the insulator on the channel with PET-MAD, 10 runs (254 atoms): 1,048 to 1,678 s each on 16 vCPUs (AMD EPYC).", "r²SCAN relaxation of the stack in our DFT code, 10 runs (254 atoms): 205 to 710 s each on 16 vCPUs (AMD EPYC, Intel Xeon)."]}